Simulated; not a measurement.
{"formula": "SrCl2", "space_group": "Fm-3m", "property": "the optical frequencies, with the atoms that move in each", "method": {"name": "lattice dynamics at Γ, starting from the crystal as relaxed in BEEF-vdW", "program": "VASP 6.6.1", "run_in": "BEEF-vdW", "as_run": ["VASP calculated the vibrations at Γ from displacements in BEEF-vdW, for the relaxed crystal."], "in_general": "The harmonic frequencies at the zone centre of the primitive cell are calculated in the ground state's own method and magnetic order, for a metal or an insulator. They leave out the longitudinal shift, anharmonicity and the rest of the zone, so they can't show that a crystal is stable. Against 15 or more crystals' measurements, r²SCAN's and HSE06's highest frequency was typically 2 or 3% off, more if soft. Our DFT code gives the force constants, or VASP the forces on displaced atoms, from which our own scripts take them. The scripts impose the crystal's symmetry and the acoustic sum rule, and find the modes."}, "notes": ["VASP calculated the vibrations at Γ from displacements in BEEF-vdW, for the relaxed crystal."], "structure": {"cell": {"a": 7.1}, "sites": [["Sr", "4a", 0, 0, 0], ["Cl", "8c", 0.25, 0.25, 0.25]], "relaxed_in": "BEEF-vdW", "starting_structure": "a measured one from the Crystallography Open Database"}, "values": {"lowest_optical_vibration_at_Γ_in_cm⁻¹": 122, "highest_vibration_at_Γ_without_the_longitudinal_shift_in_cm⁻¹": 171}, "notes_on_the_results": {"notes": ["Optical vibrations at Γ in cm⁻¹, each with the element that has the largest share of its kinetic energy: 122 (×3, 55% Cl), 171 (×3, 100% Cl). In a polar crystal these are the transverse frequencies.", "Each element's frequency in cm⁻¹, if one of its atoms moved in every primitive cell, all in step, with the other atoms held, as a root mean square over sites and directions: Sr 82 and Cl 137. The root mean square of all the frequencies at Γ, with the three acoustic ones as zero, is 121 cm⁻¹."]}, "run_times": {"this_calculation": ["VASP, BEEF-vdW forces in one displaced cell for Γ phonons, 2 runs (3 atoms, 5×5×5 k-mesh): 45 to 70 s each on 16 vCPUs."]}}